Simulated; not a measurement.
{"formula": "Y8Si3SeS4", "space_group": "R-3m", "property": "relaxed structure and formation energy", "method": {"name": "r²SCAN", "program": "dft", "known_error": "On compounds other than oxides and halides in our tests, it missed measured formation enthalpies by 0.06 eV per atom and volumes by 1.6% on average. Its competing phases and elements may have used any of our builds. Put on one zero, their energies agreed within 0.13 meV per atom in nine of ten, but about one magnetic run in fifty ended in another state."}, "notes": ["A learned potential took the relaxation's first steps, and DFT finished it. No distortion of lower symmetry was looked for, except any that an order of spins or orbitals brings, so the crystal may be unstable against one.", "The hull is built from a list of measured and predicted phases of these elements, in the same method. Most of those were relaxed by a learned potential and then loosely by DFT, which in a few left the potential's cell as it was.", "In our tests the cohesive energies of 22 transition metals missed by 0.4 eV per atom on average, and a compound carries its elements' errors in proportion.", "The states at the Fermi level are averaged over about 0.1 eV.", "A label such as Y1 counts that element's sites, in the structure's order.", "The formation energy is relative to hcp Y (ferromagnetic in r²SCAN, unlike the real metal; the moments lower that metal by about 40 meV per Y atom), diamond Si, trigonal Se and orthorhombic S₈.", "Our list of phases has no other structure of this formula, so none was compared."], "values": {"formation_energy_eV_per_atom": -1.773, "energy_above_hull_meV_per_atom": 23, "cohesive_energy_eV_per_atom": 5.6, "band_gap_eV": 0.0, "states_at_fermi_level_per_eV_per_atom": 0.22, "unenhanced_sommerfeld_coefficient_mJ_per_K2_per_mol_of_atoms": 0.51, "density_g_per_cm3": 4.48, "volume_Å3_per_atom": 23.21, "magnetic_order": "none", "dimensions_of_bonding": 3, "is_polar": false, "nearest_neighbours_Å": {"Y–S": 2.82, "Y–Si": 2.82, "Y–Se": 2.89}, "neighbours": {"Y1": "3 Si at 2.84 Å and 3 S at 2.87 Å", "Y2": "3 S (1 at 2.82 and 2 at 2.89 Å), 2 Si at 2.82 Å and 1 Se at 2.89 Å [YS₃Se, with angles of 88, 89, 90 and 178°]", "Si": "6 Y (4 at 2.82 and 2 at 2.84 Å) [octahedron]", "Se": "6 Y at 2.89 Å [SeY₆ octahedron]", "S1": "6 Y at 2.82 Å [SY₆ octahedron]", "S2": "6 Y (2 at 2.87 and 4 at 2.89 Å) [SY₆ octahedron]"}, "shortest_distances_of_other_pairs_Å": {"Y–Y": 3.94}, "lowest_mixture_of_other_formulas": [{"formula": "Y3SiS2", "space_group": "Immm", "share_of_atoms": 0.75, "formation_energy_eV_per_atom": -1.88, "structure_is_from": "the Materials Project"}, {"formula": "Y3SiSe2", "space_group": "Immm", "share_of_atoms": 0.188, "formation_energy_eV_per_atom": -1.754, "structure_is_by_analogy": true}, {"formula": "YSi", "space_group": "Cmcm", "share_of_atoms": 0.062, "formation_energy_eV_per_atom": -0.9, "structure_is_from": "the Materials Project"}], "energy_above_that_mixture_meV_per_atom": 23}, "structure": {"cell": {"a": 8.076, "c": 19.724}, "sites": [["Y", "6c", 0, 0, 0.2488], ["Y", "18h", 0.1626, 0.8374, 0.0842], ["Si", "9d", 0.5, 0, 0.5], ["Se", "3b", 0, 0, 0.5], ["S", "3a", 0, 0, 0], ["S", "9e", 0.5, 0, 0]], "relaxed_in": "r²SCAN", "before_relaxation": {"source": "a calculated one from the Alexandria database", "space_group": "R-3m", "cell": {"a": 8.074, "c": 19.741}, "sites": [["Y", "6c", 0, 0, 0.2491], ["Y", "18h", 0.1627, 0.8373, 0.0839], ["Si", "9d", 0.5, 0, 0.5], ["Se", "3b", 0, 0, 0.5], ["S", "3a", 0, 0, 0], ["S", "9e", 0.5, 0, 0]]}}, "notes_on_the_results": {"notes": ["Through its 3 S, Y1 shares edges with 3 Y, and corners with 9 Y (Y–S–Y 89 to 180°). Through its 1 Se and 3 S, Y2 shares edges with 5 Y, and corners with 10 Y (Y–S/Se–Y 89 to 180°). That count leaves out Si.", "No lower state came from starting with parallel spins."]}, "run_times": {"relaxation_and_ground_state": ["The learned potential PET-MAD, first guess at the structure, which DFT may not use (16 atoms): 9 s on 4 vCPUs (Intel Xeon).", "r²SCAN single point, 2 runs (16 atoms): 14 s (3×3×3 k-mesh, spin-polarised) and 18 s (108 k-points, light settings) on 4 vCPUs.", "r²SCAN single point, 3 runs (16 atoms): from 6 s (108 k-points, spin-polarised, light settings) to 14 s (676 k-points) on 16 vCPUs (AMD EPYC), summing to 27 s.", "r²SCAN relaxation (16 atoms, 5×5×5 k-mesh, 5 steps): 9 s on 16 vCPUs (AMD EPYC).", "r²SCAN single point with band energies (16 atoms, 5×5×5 k-mesh, bands at 65 k-points): 10 s on 16 vCPUs (AMD EPYC).", "Together these used 15 vCPU-minutes."]}}